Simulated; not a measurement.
{"material": "amorphous Ge₃₄Te₃₄Se₃₂", "family": "selector and phase-change alloys", "design": {"base": "Te", "second": "Se", "second_percent": 32, "third": "Ge", "third_percent": 34, "fourth": null, "fourth_percent": 0}, "nominal_atomic_percent": {"Ge": 34.0, "Se": 32.0, "Te": 34.0}, "method": "One cell of this glass, which learned potentials quenched from the melt and DFT then relaxed. One cell's values scatter about the glass's. The melts were cooled under a load, which was chosen to bring six trial glasses near their measured densities. So fast a quench leaves more disorder than a real glass has, and the composition may really crystallise or unmix. VASP then calculated the cells in r²SCAN+rVV10 at one k-point, without spin. A cell counts as relaxed if no force is over 0.15 eV/Å. A learned potential proposes how the ions follow a strain or a field, and directions in which it slides are pinned. That can leave one cell's modulus a fifth too high. The moduli are Voigt's averages, an upper bound. Neighbours are counted within 0.4 Å of the sum of their covalent radii but not across four-membered rings, and their means are over the atoms. The mean bond length averages each kind of bond's median. The formation energy is from the elements' crystals and molecules, whose runs had their own cutoff and k-meshes, with no correction. The electrons' responses are plain r²SCAN's. The spectrum is of independent electrons on a finer mesh, with the empty bands raised by HSE06's shift. Tauc's line is fitted where α is 100,000 to 400,000 per cm. The index is at 1550 nm, from that spectrum alone. The index leaves out the defects' absorption, below the Tauc gap or under 0.25 eV in r²SCAN. A nearly gapless cell's index can be a fifth from the others'.", "check_against_measurements": {"summary": "Against measurements on chalcogenide films and glasses, this method's mean error, and its root-mean-square error in a change, were: density 3% low and 4% (32 cases, and 1 with no value); Young's modulus 14% low and 20% (32 cases); index 7% high and 11% (18 cases); dielectric constant κ 4% high and 24% (8 cases, and 2 with no value); Tauc gap 22% low and 29% (27 cases). Over amorphous materials of all sorts, they were 1% high and 2% for 50 bond lengths, and 1% high and 13% for 53 coordination numbers. Between like materials the Tauc gap did no better than predicting no change. There were too few cases to judge dielectric constant κ. No formation energy or thermal conductivity was compared.", "properties": {"density": {"bar": "met", "least_change_taken_as_resolved": "10%"}, "Young's modulus": {"bar": "missed, with an error in a change of 20%, against a bar of 13% and 44% for predicting no change", "least_change_taken_as_resolved": "22%"}, "refractive index": {"bar": "missed, with an error in a change of 11%, against a bar of 3.5% and 22% for predicting no change", "least_change_taken_as_resolved": "13%"}, "mean bond length": {"bar": "missed, with an error in a change of 2.7% among films, against a bar of 2% and 22% for predicting no change", "least_change_taken_as_resolved": "4%"}, "mean coordination number": {"bar": "missed, with an error in a change of 13% (15% among films), against a bar of 10% and 69% for predicting no change", "least_change_taken_as_resolved": "17%"}}, "failed": {"Tauc gap, between like materials": "an error in a change of 29%, against a bar of 9% and 24% for predicting no change"}}, "atoms_in_the_cell": {"Ge": 34, "Se": 32, "Te": 34}, "density_g_per_cm3": 4.914, "youngs_modulus_gpa": 22.132, "mean_coordination": 2.64, "mean_bond_length_angstrom": 2.518, "formation_energy_ev_per_atom": -0.067, "static_dielectric_constant": 13.963, "refractive_index": 3.257, "tauc_gap_ev": 0.962, "bulk_modulus_gpa": 16.087, "shear_modulus_gpa": 8.709, "electronic_dielectric_constant": 9.772, "hse06_gap_between_levels_at_gamma_ev": 1.332, "failures": [], "structure_from_the_learned_potential": {"cubic_cell_side_angstrom": 14.625, "positions_angstrom": {"Ge": [[13.398, 3.144, 11.991], [3.725, 10.387, 11.048], [11.0, 1.834, 7.179], [0.398, 12.757, 7.865], [6.11, 1.175, 10.973], [2.205, 3.751, 8.305], [10.714, 12.051, 2.236], [10.197, 8.696, 4.425], [3.634, 5.153, 5.277], [4.102, 4.218, 13.778], [11.114, 4.779, 6.552], [13.341, 5.927, 9.256], [6.688, 2.77, 0.653], [2.719, 8.121, 14.23], [6.745, 8.056, 4.832], [8.405, 0.117, 1.821], [10.345, 10.814, 10.922], [7.715, 3.237, 13.077], [13.243, 0.016, 14.151], [4.689, 1.669, 1.588], [3.417, 9.192, 3.376], [13.583, 9.746, 9.131], [2.288, 9.747, 6.896], [1.515, 13.143, 3.341], [4.841, 13.897, 2.346], [1.993, 5.847, 2.085], [0.448, 1.643, 10.874], [7.196, 8.82, 10.704], [10.722, 5.772, 2.274], [9.441, 13.973, 13.022], [11.626, 10.423, 14.46], [5.153, 7.81, 8.239], [2.5, 2.988, 4.395], [13.711, 3.684, 1.043]], "Se": [[2.456, 2.881, 10.513], [14.316, 1.424, 1.339], [4.91, 2.589, 3.767], [12.905, 11.37, 1.603], [3.519, 13.909, 4.34], [11.363, 3.695, 1.349], [7.378, 14.147, 14.388], [5.641, 3.489, 11.781], [12.079, 4.229, 10.319], [9.427, 10.947, 0.549], [12.739, 3.104, 6.16], [12.163, 8.121, 14.386], [8.181, 8.629, 2.986], [10.745, 14.419, 1.932], [6.347, 6.742, 10.114], [14.624, 11.727, 9.978], [0.568, 5.414, 7.798], [2.888, 2.432, 0.181], [0.853, 7.704, 0.942], [14.504, 4.874, 2.896], [8.306, 2.474, 2.317], [11.843, 1.751, 13.032], [11.858, 6.779, 7.566], [14.481, 9.131, 7.065], [2.399, 1.967, 6.742], [5.724, 9.92, 12.253], [2.626, 12.218, 7.319], [1.724, 13.623, 1.008], [5.769, 5.01, 0.591], [9.575, 3.598, 7.936], [3.079, 8.776, 9.376], [14.457, 4.614, 13.564]], "Te": [[8.973, 13.73, 7.797], [9.529, 5.302, 4.573], [14.436, 0.817, 8.332], [4.751, 8.574, 1.21], [7.245, 10.177, 8.407], [10.201, 11.4, 4.658], [3.675, 12.869, 10.123], [8.73, 1.512, 11.361], [1.881, 10.213, 12.904], [5.184, 10.151, 5.019], [5.539, 1.515, 8.466], [11.158, 10.466, 8.477], [13.337, 12.256, 5.899], [14.017, 14.382, 4.282], [8.384, 12.496, 10.996], [12.189, 7.948, 2.369], [9.31, 5.239, 13.025], [7.102, 13.218, 3.455], [4.927, 13.993, 12.403], [0.807, 14.356, 12.47], [9.808, 0.372, 5.455], [5.906, 5.676, 4.141], [11.831, 0.284, 9.166], [13.796, 7.866, 10.942], [12.401, 11.598, 12.322], [8.66, 6.516, 0.831], [4.402, 5.07, 7.812], [2.081, 7.191, 4.565], [3.778, 12.107, 0.778], [1.213, 10.559, 3.851], [6.247, 13.697, 7.52], [9.488, 8.532, 11.858], [3.075, 6.208, 12.465], [8.481, 8.189, 6.838]]}}, "structure_relaxed_by_dft": {"cubic_cell_side_angstrom": 14.666, "positions_angstrom": {"Ge": [[13.469, 3.263, 12.155], [3.799, 10.394, 11.092], [10.826, 1.851, 7.217], [0.198, 12.951, 7.955], [6.089, 1.2, 10.87], [2.206, 3.735, 8.254], [10.724, 12.126, 2.26], [10.239, 8.801, 4.461], [3.742, 5.118, 5.313], [4.142, 4.215, 13.727], [11.148, 4.789, 6.593], [13.459, 5.938, 9.246], [6.681, 2.7, 0.583], [2.78, 8.055, 14.323], [6.79, 8.013, 4.817], [8.461, 0.124, 1.77], [10.5, 10.796, 10.942], [7.752, 3.191, 13.081], [13.268, 0.116, 14.265], [4.653, 1.663, 1.532], [3.519, 9.153, 3.458], [13.741, 9.77, 9.091], [2.262, 10.048, 6.781], [1.571, 13.059, 3.403], [4.84, 13.924, 2.237], [2.053, 5.771, 2.256], [0.424, 1.738, 11.037], [7.266, 8.778, 10.673], [10.678, 5.828, 2.342], [9.588, 14.101, 12.965], [11.653, 10.417, 14.552], [5.205, 7.899, 8.185], [2.515, 3.054, 4.321], [13.742, 3.784, 1.18]], "Se": [[2.448, 2.93, 10.489], [14.367, 1.535, 1.395], [4.923, 2.534, 3.743], [12.917, 11.425, 1.654], [3.646, 13.765, 4.311], [11.404, 3.714, 1.57], [7.493, 14.236, 14.338], [5.668, 3.522, 11.753], [12.193, 4.296, 10.399], [9.449, 11.01, 0.567], [12.608, 2.989, 6.099], [12.248, 8.12, 14.539], [8.231, 8.636, 3.001], [10.792, 14.489, 1.95], [6.349, 6.738, 10.077], [0.057, 11.736, 10.021], [0.492, 5.274, 7.667], [2.876, 2.46, 0.095], [0.94, 7.605, 1.016], [14.52, 4.958, 3.062], [8.304, 2.467, 2.277], [11.881, 1.828, 13.097], [12.005, 6.786, 7.521], [14.599, 9.169, 7.012], [2.32, 1.992, 6.637], [5.85, 9.954, 12.228], [2.368, 12.563, 7.167], [1.687, 13.628, 1.067], [5.869, 4.99, 0.454], [9.582, 3.735, 8.048], [3.154, 8.969, 9.288], [14.437, 4.778, 13.746]], "Te": [[8.946, 13.674, 7.856], [9.483, 5.352, 4.671], [14.316, 0.948, 8.538], [4.807, 8.566, 1.249], [7.363, 10.094, 8.35], [10.068, 11.517, 4.669], [3.512, 12.901, 10.292], [8.727, 1.548, 11.255], [1.934, 10.104, 12.942], [5.303, 10.165, 5.066], [5.474, 1.401, 8.372], [11.306, 10.461, 8.47], [13.012, 12.575, 6.15], [14.118, 14.332, 4.331], [8.529, 12.461, 11.052], [12.205, 7.992, 2.468], [9.481, 5.086, 13.146], [7.112, 13.216, 3.337], [4.947, 14.053, 12.37], [0.749, 14.441, 12.565], [9.396, 0.513, 5.554], [5.947, 5.659, 4.046], [11.685, 0.338, 9.221], [13.965, 7.885, 10.899], [12.523, 11.553, 12.416], [8.751, 6.582, 0.739], [4.464, 5.007, 7.862], [2.186, 7.2, 4.705], [3.741, 12.191, 0.611], [1.254, 10.468, 3.723], [6.184, 13.45, 7.965], [9.598, 8.483, 11.77], [3.113, 6.24, 12.465], [8.517, 7.972, 6.856]]}}, "run_times": ["melt and quench on a learned NEP in LAMMPS, and an anneal on PET-MAD-S 1.6, 6 runs (100 atoms): 737 to 797 s each on 4 vCPUs (AMD EPYC, Intel Xeon).", "r²SCAN+rVV10 relaxation in VASP, 6 runs (100 atoms): 441 to 1,027 s each on 16 vCPUs (AMD EPYC, Intel Xeon).", "r²SCAN response to a field in VASP, 4 runs (100 atoms): 1,530 to 5,003 s each on 16 vCPUs (AMD EPYC).", "r²SCAN+rVV10 force constants in VASP, 4 runs (100 atoms): 377 to 826 s each on 16 vCPUs (AMD EPYC, Intel Xeon).", "r²SCAN+rVV10 elastic constants in VASP, 6 runs (100 atoms): 749 to 1,202 s each on 16 vCPUs (AMD EPYC, Intel Xeon).", "HSE06 levels in VASP, 4 runs (100 atoms): 156 to 268 s each on 16 vCPUs (AMD EPYC, Intel Xeon).", "r²SCAN optical spectrum in VASP, 4 runs (100 atoms): 415 to 913 s each on 16 vCPUs (AMD EPYC, Intel Xeon)."]}